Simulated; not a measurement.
{"formula": "KTl2BrF2", "space_group": "P2_1/m", "property": "band gap", "method": {"name": "HSE06, without phonons or spin–orbit coupling, but for the values that name the coupling", "program": "dft", "known_error": "In our tests on ten halides of Tl or Pb, HSE06 without spin–orbit coupling missed the measured gap by 0.3 eV on average, either way."}, "notes": ["HSE06's band edges were sought on its k-mesh, at points where the ground state's bands lie at or near their edges, and where its own levels pointed to a narrower gap. So a place that symmetry doesn't fix is usually taken from those bands, and is only rough.", "The change that spin–orbit coupling makes to the gap is from HSE06 made self-consistent with it.", "In our tests on five halides of Tl or Pb, HSE06's gap with the coupling was 0.4 to 1.0 eV narrower than the measured one.", "Coordinates of k are in the reciprocal axes of the conventional cell."], "caution": "The crystal's structure or ground state is in some doubt; see the notes after the results.", "structure": {"cell": {"a": 7.097, "b": 6.162, "c": 7.21, "beta": 106.11}, "sites": [["K", "2e", 0.1605, 0.25, 0.4529], ["Tl", "2e", 0.0709, 0.25, 0.9463], ["Tl", "2e", 0.5865, 0.25, 0.195], ["Br", "2e", 0.6513, 0.25, 0.674], ["F", "4f", 0.1396, 0.5067, 0.7268]], "relaxed_in": "r²SCAN+rVV10", "starting_structure": "a calculated one from the Alexandria database"}, "values": {"band_gap_eV": 3.49, "gap_type": "indirect", "valence_top_at": "zone-boundary point k = (0.5, 0, −0.5)", "conduction_bottom_at": "near k = (0.01, 0.19, −0.42)", "least_direct_gap_eV": 3.8, "least_direct_gap_at": "zone-boundary point k = (0.5, 0, −0.5)", "band_gap_with_spin_orbit_eV": 3.33, "least_direct_gap_with_spin_orbit_eV": 3.55}, "ground_state": {"method": "r²SCAN+rVV10", "program": "dft", "energy_above_hull_meV_per_atom": 28, "band_gap_eV": 3.11, "band_gap_with_spin_orbit_eV": 2.94, "magnetic_order": "none"}, "notes_on_the_results": {"notes": ["The remaining notes are on the crystal's structure and ground state.", "The crystal's strongest bonds, judged by their lengths, formed layers before its relaxation, and now form a three-dimensional network."]}, "run_times": {"this_property": ["HSE06 single point with band energies, 2 runs (12 atoms): 17 s (3×3×3 k-mesh, bands at 5 k-points) and 23 s (18 k-points, bands at 2 k-points) on 16 vCPUs (Intel Xeon).", "HSE06+SOC single point with band energies (12 atoms, 18 k-points, bands at 2 k-points): 1.9 min on 16 vCPUs (Intel Xeon).", "Together these used 40 vCPU-minutes."]}}